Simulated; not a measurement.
{"formula": "KNaNdTaO5", "space_group": "P4/nmm", "property": "point defect", "of": {"defect": "W on Ta's site"}, "method": {"name": "r²SCAN supercell at one k-point, searched from several starting structures in PBEsol, relaxed in VASP, given its energies by single points in our DFT code, corrected for its size, and set against HSE06's band edges", "program": "VASP 6.6.1 for the supercells' structures, with our DFT code for their energies, our DFT code for the band edges and the permittivity, and pydefect 0.10.1 for the correction", "known_error": "Twenty donors' levels were 0.15 eV from measured ones on average, but the seven deeper than 0.1 eV were 0.4 off and the worst 1.4; formation energies were 0.5 eV off for Schottky and Frenkel pairs, nearly all in halides, and a like calculation of neutral oxygen vacancies was 0.8 eV off. All those tests but the oxygen vacancies' had VASP's energies for the supercells, and not our DFT code's. The cells weren't relaxed again in our DFT code, which would usually change the energies only slightly. A capture's relaxation and emission peak are more sensitive to that."}, "notes": ["Charges from +1 to −1 were calculated, in a supercell of 72 atoms whose images lie 11.5 Å apart. There, at one mean-value k-point, away from Γ, VASP relaxed twelve defect structures with PBEsol, and then, with r²SCAN, the best at each charge that the defect held. A relaxation stops, often at its first step in the second functional, once it is predicted to gain under 4 meV more in the first or 8 meV in the second, and that gain is counted. One that runs out of steps may have up to 50 meV left. The size correction (after Kumagai and Oba) uses a static permittivity of 11.9 to 12.9 by axis.", "Spin–orbit coupling is left out, though it is strong in the 5d shell of W, so any level or spin that involves that shell is less sure.", "The remaining notes are on the crystal's structure and ground state.", "Nd is calculated as trivalent, with its 4f electrons held in the core, so their moment and levels are left out. Its PAW file is pslibrary's, regenerated with an added f projector that was set by agreement with VASP.", "The gap in r²SCAN is usually too narrow, but the 4f levels that are left out, above all Pr's and Tb's, can really lie inside a wide gap, and make the real one narrower still.", "The ground state's values with spin–orbit coupling are our DFT code's without it, plus the changes that VASP finds in r²SCAN, since our DFT code can't add it with our PAW files that hold 4f electrons in the core."], "caution": "Some of these results are doubtful; see the notes after them.", "values": {"host_band_gap_eV": 4.97, "stable_charges": [1, 0, -1], "transition_levels": [{"charges": "+1/0", "above_valence_band_eV": 3.98, "below_conduction_band_eV": 0.99}, {"charges": "0/-1", "above_valence_band_eV": 4.9, "below_conduction_band_eV": 0.07}], "formation_energy_with_fermi_level_at_valence_band_top_eV": {"+1": -3.4, "0": 0.57, "-1": 5.48}, "formation_energy_with_fermi_level_in_mid_gap_eV": -0.92, "growth_for_these_energies": {"favours_the_defect": "most", "chemical_potentials_from_elements_at_0_K_eV": {"W": 0.0, "Ta": -2.99}, "in_equilibrium_with": ["elemental W", "solid Nd₂O₃ from the Materials Project", "solid K₂WO₄ from the Materials Project", "solid Na₄WO₅ from the Materials Project", "solid Nd₃TaO₇"]}, "unpaired_electrons": {"+1": 0, "0": 1, "-1": null}, "capture_of_a_carrier": {"charge_before": 0, "captures": "hole", "zero_phonon_line_eV": 3.98, "relaxation_energy_eV": null, "mean_phonon_energy_meV": null, "huang_rhys_factor": null, "classical_barrier_to_nonradiative_capture_eV": null, "emission_peak_if_radiative_eV": null, "emission_width_at_300_K_eV": null}}, "structure": {"origin_choice": 2, "cell": {"a": 5.742, "c": 8.246}, "sites": [["K", "2a", 0.75, 0.25, 0], ["Na", "2c", 0.25, 0.25, 0.2409], ["Nd", "2b", 0.75, 0.25, 0.5], ["Ta", "2c", 0.25, 0.25, 0.7431], ["O", "2c", 0.25, 0.25, 0.9664], ["O", "8j", 0.0201, 0.0201, 0.6726]], "relaxed_in": "r²SCAN", "starting_structure": "a calculated one from the Materials Project"}, "ground_state": {"method": "r²SCAN", "program": "our DFT code", "energy_above_hull_meV_per_atom": 0, "magnetic_order_without_4f_moments": "none"}, "notes_on_the_results": {"notes": ["Aligned by the mean electrostatic potential, HSE06's valence-band top lies 0.72 eV below r²SCAN's, and its conduction-band bottom 0.30 eV above r²SCAN's, whose gap is 3.95 eV with the supercell's settings. These values leave out spin–orbit coupling, which hardly changes the ground state's gap. The 4f electrons of Nd are held in the core, so any band edge, level or trapping that they would bring is left out. Unless it is said below, a deep level stays put while those edges move, so its depth changes by that edge's shift.", "The formation energies and levels are from single points in our DFT code with r²SCAN, at the same k-point, on the structures that VASP relaxed: the perfect cell's and the defect's at charges of +1, 0 and −1. The elements' energies are our DFT code's too, as the chemical potentials are. The structures, the spins, the orbitals that decide which states count and the relaxation that follows a capture are VASP's. So are r²SCAN's own gap and band edges above, and the energy by which the perfect crystal traps a carrier, which therefore compares only roughly with the energies here. Our DFT code holds the 4f electrons of Nd in the core too, with an f projector that was set by agreement with VASP.", "At a charge of +1, it has 5 O at 1.79 to 1.89 Å, where Ta had 5 O at 1.84 to 1.96 Å. At a charge of 0, with one unpaired electron and 82% of the atoms' spin on one W, it has 5 O at 1.79 to 1.96 Å, where Ta had 5 O at 1.84 to 1.96 Å. At a charge of −1, with two unpaired electrons and 69% of the atoms' spin on one W, it has 5 O at 1.85 to 2.00 Å, where Ta had 5 O at 1.84 to 1.96 Å.", "At a charge of 0 the defect can capture a hole from the valence-band top, which frees 3.98 eV. The energy that the atoms then give to phonons is too sensitive to the small forces that were left on the initial structure, so it isn't given, and nor is what follows from it. Any error in HSE06's gap passes into these energies. Transitions within W's own d or f shells weren't calculated. The hole is taken from its band's edge, though by this method it first traps itself in this crystal, by 0.81 eV, which would lower the zero-phonon line by as much.", "Where W has a partly filled d or f shell, its levels are less sure, since r²SCAN misplaces such a shell. The spin isn't settled, since with no unpaired electrons the charge of −1 lies only about 0.03 eV higher than with two.", "O₂ is taken as no richer than at 1000 K and 1 bar, and all else is at 0 K. With the Fermi level less than 3.40 eV above the valence-band top its energy is below zero, so it would form until it had pushed the Fermi level back.", "The level (0/−1) lies inside r²SCAN's own conduction band, and would leave the gap if it moved with that edge to HSE06's. The level (0/−1) lies so near the conduction-band bottom that the charge −1 may not be stable. Each charge's spin was chosen at a k-point that splits degenerate levels, and in PBEsol unless another came close there, so a higher one may be the true one. Only the nearest neighbours are listed, so longer bonds may be left out. In such a compound of Ta, HSE06's gap may be too wide as well as too narrow, and the levels' depths err with it. The edges' error also passes into the formation energies of charged states, and of those with a shallow or localised carrier."]}, "run_times": {"this_property": ["Our DFT code, r²SCAN single point (18 atoms, 36 k-points): 5 s on 4 vCPUs (AMD EPYC).", "Our DFT code, HSE06 single point (18 atoms, 32 k-points): 19 s on 16 vCPUs (AMD EPYC).", "Our DFT code, r²SCAN single point with band energies (18 atoms, 64 k-points, bands at 4 k-points): 15 s on 4 vCPUs (Intel Xeon).", "Our DFT code, r²SCAN DFPT Γ-point phonons, permittivity and Born charges with their ground state (18 atoms, 36 k-points): 2.6 min on 16 vCPUs (AMD EPYC).", "pydefect, finite-size charge corrections, 14 runs: 2 to 4 s each on 4 vCPUs, summing to 35 s.", "Our DFT code, r²SCAN single point, 4 runs (72 atoms, 1 k-point): from 8 s (charged cell) to 43 s (spin-polarised) on 16 vCPUs (Intel Xeon), summing to 1.8 min.", "Its runs, timed or not, include those on the perfect crystal, and any on an element, but not those behind its hull of competing phases."]}}